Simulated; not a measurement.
{"series": "On GaF₃(01-12) at its fivefold site, MCl₄ hands one Cl to one Ga atom, and leaves with one of the surface's halogen atoms", "what_changes": "the central atom M", "about": "These values are gathered from the members' own records, and the series may have further members that aren't given here. A pair of members is compared in the methods that have both. The methods disagree on it if two put it in opposite orders, each by more than any stated margin, and it's otherwise too close to tell if one is within that margin. Signs are counted likewise. A percentage is null where the mean size is within the margin. Agreement between methods doesn't show that they're right.", "quantities": [{"quantity": "the barrier from the lowest earlier minimum on the surface to the saddle, in eV", "methods_and_checks": ["A model of a step in thermal atomic layer etching. Materials and reagents are varied systematically, so this pair needn't be a known or workable etch. A star marks what is bound to the surface. Each gas is the one written molecule, though some would condense or form dimers, as those of Al and Ga do strongly. Plane-wave PAW DFT on slabs in the DFT code, with no zero-point terms. A learned potential proposed the structures, r²SCAN+rVV10 converged them, and any other method is a single point on those. This sort missed our check against the temperatures at which chlorosilanes begin to exchange Cl for F on fluoride powders, which tests only an order. Over 14 cases, the path's highest point over the free reagent in r²SCAN+rVV10 put 16 of 22 like pairs (73%) in the measured order, where the mark was 75% and chance gives 50%. No other reagent or sort of surface was tested. Si(CH₃)₄, which doesn't react, lay above SiCl₄ on 5 of the 5 fluorides that have both values, where the mark was 5 of 6. No single step's measured barrier was found. RPBE has no dispersion term, so can put a state that dispersion binds, as it does a large adsorbed molecule, far too high. The methods' agreement is therefore also counted without it. A search with twice the effort and another seed led DFT to a highest saddle or a product over 0.1 eV lower in 8 of 28 repeated cases (by up to 1.19 eV), and to another sort of outcome in 3. On bare oxides alone, it found a lower one in 4 of 7. "], "members": [{"member": "C", "note": "F* + CCl₄ → Cl* + CFCl₃. C goes to a terminal F that isn't bonded to that Ga atom. On its way CCl₃ is held as a cation, with a Bader charge of +0.9. Once the gas had left, the ligand moved to another atom. Its path's highest saddle is another motion's."}, {"member": "Ge", "note": "F* + GeCl₄ → Cl* + GeFCl₃. Ge goes to a terminal F that isn't bonded to that Ga atom. In r²SCAN+rVV10 this path's own products lie 0.5 eV above the saddle. Once the gas had left, the ligand moved to another atom.", "r²SCAN+rVV10": 0.17, "HSE06-D3(BJ)": 0.3, "rev-vdW-DF2": 0.28, "RPBE": 0.69, "ωB97M-V": 0.21}, {"member": "Si", "note": "F* + SiCl₄ → Cl* + SiFCl₃. Si goes to a terminal F that isn't bonded to that Ga atom.", "r²SCAN+rVV10": 0.35, "HSE06-D3(BJ)": 0.36, "rev-vdW-DF2": 0.38, "RPBE": 0.7, "ωB97M-V": 0.34}, {"member": "Ti", "note": "F* + TiCl₄ → Cl* + TiFCl₃. Ti goes to a terminal F that isn't bonded to that Ga atom. Once the gas had left, the ligand moved to another atom. The path rises with no saddle."}], "agreement": {"margin": 0.03, "all methods but RPBE": {"on_each_member's_sign": {"agree": 2, "disagree": 0}, "on_each_pair's_order": {"agree": 1, "disagree": 0}}, "all methods": {"on_each_member's_sign": {"agree": 2, "disagree": 0}, "on_each_pair's_order": {"agree": 0, "disagree": 0, "too_close_to_tell": 1}}, "HSE06-D3(BJ) against r²SCAN+rVV10": {"on_each_member's_sign": {"agree": 2, "disagree": 0}, "on_each_pair's_order": {"agree": 1, "disagree": 0}, "mean_difference": 0.07, "mean_absolute_difference_as_percent_of_the_mean_size": 26.9, "mean_absolute_difference_in_changes_between_members_as_percent_of_their_mean_size": 66.7}, "rev-vdW-DF2 against r²SCAN+rVV10": {"on_each_member's_sign": {"agree": 2, "disagree": 0}, "on_each_pair's_order": {"agree": 1, "disagree": 0}, "mean_difference": 0.07, "mean_absolute_difference_as_percent_of_the_mean_size": 26.9, "mean_absolute_difference_in_changes_between_members_as_percent_of_their_mean_size": 44.4}, "ωB97M-V against r²SCAN+rVV10": {"on_each_member's_sign": {"agree": 2, "disagree": 0}, "on_each_pair's_order": {"agree": 1, "disagree": 0}, "mean_difference": 0.015, "mean_absolute_difference_as_percent_of_the_mean_size": 9.6, "mean_absolute_difference_in_changes_between_members_as_percent_of_their_mean_size": 27.8}, "RPBE against r²SCAN+rVV10": {"on_each_member's_sign": {"agree": 2, "disagree": 0}, "on_each_pair's_order": {"agree": 0, "disagree": 0, "too_close_to_tell": 1}, "mean_difference": 0.435, "mean_absolute_difference_as_percent_of_the_mean_size": 167.3, "mean_absolute_difference_in_changes_between_members_as_percent_of_their_mean_size": 94.4}}}, {"quantity": "the largest rise on the whole way from the reactants to the products, any desorption included, in eV", "methods_and_checks": ["A model of a step in thermal atomic layer etching. Materials and reagents are varied systematically, so this pair needn't be a known or workable etch. A star marks what is bound to the surface. Each gas is the one written molecule, though some would condense or form dimers, as those of Al and Ga do strongly. Plane-wave PAW DFT on slabs in the DFT code, with no zero-point terms. A learned potential proposed the structures, r²SCAN+rVV10 converged them, and any other method is a single point on those. This sort missed our check against the temperatures at which chlorosilanes begin to exchange Cl for F on fluoride powders, which tests only an order. Over 14 cases, the path's highest point over the free reagent in r²SCAN+rVV10 put 16 of 22 like pairs (73%) in the measured order, where the mark was 75% and chance gives 50%. No other reagent or sort of surface was tested. Si(CH₃)₄, which doesn't react, lay above SiCl₄ on 5 of the 5 fluorides that have both values, where the mark was 5 of 6. No single step's measured barrier was found. RPBE has no dispersion term, so can put a state that dispersion binds, as it does a large adsorbed molecule, far too high. The methods' agreement is therefore also counted without it. A search with twice the effort and another seed led DFT to a highest saddle or a product over 0.1 eV lower in 8 of 28 repeated cases (by up to 1.19 eV), and to another sort of outcome in 3. On bare oxides alone, it found a lower one in 4 of 7. "], "members": [{"member": "C", "note": "F* + CCl₄ → Cl* + CFCl₃. C goes to a terminal F that isn't bonded to that Ga atom. On its way CCl₃ is held as a cation, with a Bader charge of +0.9. Once the gas had left, the ligand moved to another atom. Its path's highest saddle is another motion's. In r²SCAN+rVV10 it is the leaving molecule's desorption (with any later settling of the surface), after the exchange, from the most strongly bound state that a separate search found, into which no path was calculated. Along the path alone it's 0.31 eV. Its own record lists a doubt. ", "HSE06-D3(BJ)": 0.43, "rev-vdW-DF2": 0.42, "RPBE": 0.86}, {"member": "Ge", "note": "F* + GeCl₄ → Cl* + GeFCl₃. Ge goes to a terminal F that isn't bonded to that Ga atom. In r²SCAN+rVV10 this path's own products lie 0.5 eV above the saddle. Once the gas had left, the ligand moved to another atom. In r²SCAN+rVV10 it is the leaving molecule's desorption (with any later settling of the surface), after the exchange, from the most strongly bound state that a separate search found, into which no path was calculated. Along the path alone it's 0.69 eV.", "r²SCAN+rVV10": 1.27, "HSE06-D3(BJ)": 1.13, "rev-vdW-DF2": 0.98, "RPBE": 1.11, "ωB97M-V": 1.24}, {"member": "Si", "note": "F* + SiCl₄ → Cl* + SiFCl₃. Si goes to a terminal F that isn't bonded to that Ga atom. In r²SCAN+rVV10 it is the leaving molecule's desorption (with any later settling of the surface), after the exchange, from the most strongly bound state that a separate search found, into which no path was calculated. Along the path alone it's 0.54 eV.", "r²SCAN+rVV10": 1.01, "HSE06-D3(BJ)": 0.88, "rev-vdW-DF2": 0.74, "RPBE": 1.13, "ωB97M-V": 0.97}, {"member": "Ti", "note": "F* + TiCl₄ → Cl* + TiFCl₃. Ti goes to a terminal F that isn't bonded to that Ga atom. Once the gas had left, the ligand moved to another atom. In r²SCAN+rVV10 it is the leaving molecule's desorption (with any later settling of the surface), after the exchange, from the most strongly bound state that a separate search found, into which no path was calculated. Along the path alone it's 1.25 eV. No saddle was found on its path.", "r²SCAN+rVV10": 1.72, "HSE06-D3(BJ)": 1.45, "rev-vdW-DF2": 1.23, "RPBE": 0.41, "ωB97M-V": 1.61}]}, {"quantity": "the saddle's energy from the gas, in eV", "methods_and_checks": ["A model of a step in thermal atomic layer etching. Materials and reagents are varied systematically, so this pair needn't be a known or workable etch. A star marks what is bound to the surface. Each gas is the one written molecule, though some would condense or form dimers, as those of Al and Ga do strongly. Plane-wave PAW DFT on slabs in the DFT code, with no zero-point terms. A learned potential proposed the structures, r²SCAN+rVV10 converged them, and any other method is a single point on those. This sort missed our check against the temperatures at which chlorosilanes begin to exchange Cl for F on fluoride powders, which tests only an order. Over 14 cases, the path's highest point over the free reagent in r²SCAN+rVV10 put 16 of 22 like pairs (73%) in the measured order, where the mark was 75% and chance gives 50%. No other reagent or sort of surface was tested. Si(CH₃)₄, which doesn't react, lay above SiCl₄ on 5 of the 5 fluorides that have both values, where the mark was 5 of 6. No single step's measured barrier was found. RPBE has no dispersion term, so can put a state that dispersion binds, as it does a large adsorbed molecule, far too high. The methods' agreement is therefore also counted without it. A search with twice the effort and another seed led DFT to a highest saddle or a product over 0.1 eV lower in 8 of 28 repeated cases (by up to 1.19 eV), and to another sort of outcome in 3. On bare oxides alone, it found a lower one in 4 of 7. "], "members": [{"member": "C", "note": "F* + CCl₄ → Cl* + CFCl₃. C goes to a terminal F that isn't bonded to that Ga atom. On its way CCl₃ is held as a cation, with a Bader charge of +0.9. Once the gas had left, the ligand moved to another atom. Its path's highest saddle is another motion's."}, {"member": "Ge", "note": "F* + GeCl₄ → Cl* + GeFCl₃. Ge goes to a terminal F that isn't bonded to that Ga atom. In r²SCAN+rVV10 this path's own products lie 0.5 eV above the saddle. Once the gas had left, the ligand moved to another atom.", "r²SCAN+rVV10": -0.64, "HSE06-D3(BJ)": -0.38, "rev-vdW-DF2": -0.31, "RPBE": 1.11, "ωB97M-V": -0.54}, {"member": "Si", "note": "F* + SiCl₄ → Cl* + SiFCl₃. Si goes to a terminal F that isn't bonded to that Ga atom.", "r²SCAN+rVV10": -0.39, "HSE06-D3(BJ)": -0.27, "rev-vdW-DF2": -0.15, "RPBE": 1.13, "ωB97M-V": -0.35}, {"member": "Ti", "note": "F* + TiCl₄ → Cl* + TiFCl₃. Ti goes to a terminal F that isn't bonded to that Ga atom. Once the gas had left, the ligand moved to another atom. The path rises with no saddle."}], "agreement": {"margin": 0.03, "all methods but RPBE": {"on_each_member's_sign": {"agree": 2, "disagree": 0}, "on_each_pair's_order": {"agree": 1, "disagree": 0}}, "all methods": {"on_each_member's_sign": {"agree": 0, "disagree": 2}, "on_each_pair's_order": {"agree": 0, "disagree": 0, "too_close_to_tell": 1}}, "HSE06-D3(BJ) against r²SCAN+rVV10": {"on_each_member's_sign": {"agree": 2, "disagree": 0}, "on_each_pair's_order": {"agree": 1, "disagree": 0}, "mean_difference": 0.19, "mean_absolute_difference_as_percent_of_the_mean_size": 36.9, "mean_absolute_difference_in_changes_between_members_as_percent_of_their_mean_size": 56.0}, "rev-vdW-DF2 against r²SCAN+rVV10": {"on_each_member's_sign": {"agree": 2, "disagree": 0}, "on_each_pair's_order": {"agree": 1, "disagree": 0}, "mean_difference": 0.285, "mean_absolute_difference_as_percent_of_the_mean_size": 55.3, "mean_absolute_difference_in_changes_between_members_as_percent_of_their_mean_size": 36.0}, "ωB97M-V against r²SCAN+rVV10": {"on_each_member's_sign": {"agree": 2, "disagree": 0}, "on_each_pair's_order": {"agree": 1, "disagree": 0}, "mean_difference": 0.07, "mean_absolute_difference_as_percent_of_the_mean_size": 13.6, "mean_absolute_difference_in_changes_between_members_as_percent_of_their_mean_size": 24.0}, "RPBE against r²SCAN+rVV10": {"on_each_member's_sign": {"agree": 0, "disagree": 2}, "on_each_pair's_order": {"agree": 0, "disagree": 0, "too_close_to_tell": 1}, "mean_difference": 1.64, "mean_absolute_difference_as_percent_of_the_mean_size": 317.5, "mean_absolute_difference_in_changes_between_members_as_percent_of_their_mean_size": 92.0}}}, {"quantity": "the adsorption energy, in eV", "methods_and_checks": ["A model of a step in thermal atomic layer etching. Materials and reagents are varied systematically, so this pair needn't be a known or workable etch. A star marks what is bound to the surface. Each gas is the one written molecule, though some would condense or form dimers, as those of Al and Ga do strongly. Plane-wave PAW DFT on slabs in the DFT code, with no zero-point terms. A learned potential proposed the structures, r²SCAN+rVV10 converged them, and any other method is a single point on those. This sort missed our check against the temperatures at which chlorosilanes begin to exchange Cl for F on fluoride powders, which tests only an order. Over 14 cases, the path's highest point over the free reagent in r²SCAN+rVV10 put 16 of 22 like pairs (73%) in the measured order, where the mark was 75% and chance gives 50%. No other reagent or sort of surface was tested. Si(CH₃)₄, which doesn't react, lay above SiCl₄ on 5 of the 5 fluorides that have both values, where the mark was 5 of 6. No single step's measured barrier was found. RPBE has no dispersion term, so can put a state that dispersion binds, as it does a large adsorbed molecule, far too high. The methods' agreement is therefore also counted without it. A search with twice the effort and another seed led DFT to a highest saddle or a product over 0.1 eV lower in 8 of 28 repeated cases (by up to 1.19 eV), and to another sort of outcome in 3. On bare oxides alone, it found a lower one in 4 of 7. "], "members": [{"member": "C", "note": "F* + CCl₄ → Cl* + CFCl₃. Once the gas had left, the ligand moved to another atom. Its own record lists a doubt.", "r²SCAN+rVV10": -0.79, "HSE06-D3(BJ)": -0.58, "rev-vdW-DF2": -0.57, "RPBE": 0.41}, {"member": "Ge", "note": "F* + GeCl₄ → Cl* + GeFCl₃. Once the gas had left, the ligand moved to another atom.", "r²SCAN+rVV10": -0.81, "HSE06-D3(BJ)": -0.68, "rev-vdW-DF2": -0.59, "RPBE": 0.42, "ωB97M-V": -0.75}, {"member": "Si", "note": "F* + SiCl₄ → Cl* + SiFCl₃.", "r²SCAN+rVV10": -0.74, "HSE06-D3(BJ)": -0.64, "rev-vdW-DF2": -0.54, "RPBE": 0.44, "ωB97M-V": -0.69}, {"member": "Ti", "note": "F* + TiCl₄ → Cl* + TiFCl₃. The gas is bound as an adduct, by its Ti to the surface's F. Once the gas had left, the ligand moved to another atom.", "r²SCAN+rVV10": -1.68, "HSE06-D3(BJ)": -1.44, "rev-vdW-DF2": -1.23, "RPBE": 0.22, "ωB97M-V": -1.57}], "agreement": {"margin": 0.03, "all methods but RPBE": {"on_each_member's_sign": {"agree": 4, "disagree": 0}, "on_each_pair's_order": {"agree": 4, "disagree": 1, "too_close_to_tell": 1}}, "all methods": {"on_each_member's_sign": {"agree": 0, "disagree": 4}, "on_each_pair's_order": {"agree": 3, "disagree": 1, "too_close_to_tell": 2}}, "HSE06-D3(BJ) against r²SCAN+rVV10": {"on_each_member's_sign": {"agree": 4, "disagree": 0}, "on_each_pair's_order": {"agree": 4, "disagree": 1, "too_close_to_tell": 1}, "mean_difference": 0.17, "mean_absolute_difference_as_percent_of_the_mean_size": 16.9, "mean_absolute_difference_in_changes_between_members_as_percent_of_their_mean_size": 17.6}, "rev-vdW-DF2 against r²SCAN+rVV10": {"on_each_member's_sign": {"agree": 4, "disagree": 0}, "on_each_pair's_order": {"agree": 4, "disagree": 0, "too_close_to_tell": 2}, "mean_difference": 0.273, "mean_absolute_difference_as_percent_of_the_mean_size": 27.1, "mean_absolute_difference_in_changes_between_members_as_percent_of_their_mean_size": 26.4}, "ωB97M-V against r²SCAN+rVV10": {"on_each_member's_sign": {"agree": 3, "disagree": 0}, "on_each_pair's_order": {"agree": 3, "disagree": 0}, "mean_difference": 0.0733, "mean_absolute_difference_as_percent_of_the_mean_size": 6.8, "mean_absolute_difference_in_changes_between_members_as_percent_of_their_mean_size": 6.4}, "RPBE against r²SCAN+rVV10": {"on_each_member's_sign": {"agree": 0, "disagree": 4}, "on_each_pair's_order": {"agree": 3, "disagree": 0, "too_close_to_tell": 3}, "mean_difference": 1.38, "mean_absolute_difference_as_percent_of_the_mean_size": 137.1, "mean_absolute_difference_in_changes_between_members_as_percent_of_their_mean_size": 77.1}}}, {"quantity": "the reaction energy, in eV", "methods_and_checks": ["A model of a step in thermal atomic layer etching. Materials and reagents are varied systematically, so this pair needn't be a known or workable etch. A star marks what is bound to the surface. Each gas is the one written molecule, though some would condense or form dimers, as those of Al and Ga do strongly. Plane-wave PAW DFT on slabs in the DFT code, with no zero-point terms. A learned potential proposed the structures, r²SCAN+rVV10 converged them, and any other method is a single point on those. This sort missed our check against the temperatures at which chlorosilanes begin to exchange Cl for F on fluoride powders, which tests only an order. Over 14 cases, the path's highest point over the free reagent in r²SCAN+rVV10 put 16 of 22 like pairs (73%) in the measured order, where the mark was 75% and chance gives 50%. No other reagent or sort of surface was tested. Si(CH₃)₄, which doesn't react, lay above SiCl₄ on 5 of the 5 fluorides that have both values, where the mark was 5 of 6. No single step's measured barrier was found. RPBE has no dispersion term, so can put a state that dispersion binds, as it does a large adsorbed molecule, far too high. The methods' agreement is therefore also counted without it. A search with twice the effort and another seed led DFT to a highest saddle or a product over 0.1 eV lower in 8 of 28 repeated cases (by up to 1.19 eV), and to another sort of outcome in 3. On bare oxides alone, it found a lower one in 4 of 7. "], "members": [{"member": "C", "note": "F* + CCl₄ → Cl* + CFCl₃. Once the gas had left, the ligand moved to another atom. A first search with the ligand held on the reacting atom put it 0.2 eV higher in r²SCAN+rVV10. Its own record lists a doubt.", "r²SCAN+rVV10": -0.47, "HSE06-D3(BJ)": -0.5, "rev-vdW-DF2": -0.4, "RPBE": -0.34}, {"member": "Ge", "note": "F* + GeCl₄ → Cl* + GeFCl₃. Once the gas had left, the ligand moved to another atom. A first search with the ligand held on the reacting atom put it 0.2 eV higher in r²SCAN+rVV10.", "r²SCAN+rVV10": -0.14, "HSE06-D3(BJ)": -0.14, "rev-vdW-DF2": -0.12, "RPBE": -0.03, "ωB97M-V": -0.16}, {"member": "Si", "note": "No reliable value was found."}, {"member": "Ti", "note": "F* + TiCl₄ → Cl* + TiFCl₃. Once the gas had left, the ligand moved to another atom. A first search with the ligand held on the reacting atom put it 0.2 eV higher in r²SCAN+rVV10.", "r²SCAN+rVV10": -0.42, "HSE06-D3(BJ)": -0.46, "rev-vdW-DF2": -0.44, "RPBE": -0.37, "ωB97M-V": -0.5}], "agreement": {"margin": 0.03, "all methods but RPBE": {"on_each_member's_sign": {"agree": 3, "disagree": 0}, "on_each_pair's_order": {"agree": 2, "disagree": 1}}, "all methods": {"on_each_member's_sign": {"agree": 2, "disagree": 0, "too_close_to_tell": 1}, "on_each_pair's_order": {"agree": 2, "disagree": 1}}, "HSE06-D3(BJ) against r²SCAN+rVV10": {"on_each_member's_sign": {"agree": 3, "disagree": 0}, "on_each_pair's_order": {"agree": 3, "disagree": 0}, "mean_difference": -0.0233, "mean_absolute_difference_as_percent_of_the_mean_size": 6.8, "mean_absolute_difference_in_changes_between_members_as_percent_of_their_mean_size": 12.1}, "rev-vdW-DF2 against r²SCAN+rVV10": {"on_each_member's_sign": {"agree": 3, "disagree": 0}, "on_each_pair's_order": {"agree": 2, "disagree": 1}, "mean_difference": 0.0233, "mean_absolute_difference_as_percent_of_the_mean_size": 10.7, "mean_absolute_difference_in_changes_between_members_as_percent_of_their_mean_size": 27.3}, "ωB97M-V against r²SCAN+rVV10": {"on_each_member's_sign": {"agree": 2, "disagree": 0}, "on_each_pair's_order": {"agree": 1, "disagree": 0}, "mean_difference": -0.05, "mean_absolute_difference_as_percent_of_the_mean_size": 17.9, "mean_absolute_difference_in_changes_between_members_as_percent_of_their_mean_size": 21.4}, "RPBE against r²SCAN+rVV10": {"on_each_member's_sign": {"agree": 2, "disagree": 0, "too_close_to_tell": 1}, "on_each_pair's_order": {"agree": 2, "disagree": 0, "too_close_to_tell": 1}, "mean_difference": 0.0967, "mean_absolute_difference_as_percent_of_the_mean_size": 28.2, "mean_absolute_difference_in_changes_between_members_as_percent_of_their_mean_size": 24.2}}}]}